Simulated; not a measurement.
{"formula": "PtInSb", "space_group": "P4/nmm", "property": "relaxed structure and formation energy", "method": {"name": "r²SCAN", "program": "our DFT code", "known_error": "On compounds other than oxides and halides in our tests, it missed measured formation enthalpies by 0.06 eV per atom and volumes by 1.6% on average. Its competing phases and elements may have used any of our builds. Put on one zero, their energies agreed within 0.13 meV per atom in nine of ten, but about one magnetic run in fifty ended in another state."}, "notes": ["A learned potential took the relaxation's first steps, and DFT finished it. No distortion of lower symmetry was looked for, except any that an order of spins or orbitals brings, so the crystal may be unstable against one.", "The values with spin–orbit coupling rest on a further run, with no atom moved. All the others leave it out. In our tests on six compounds, our DFT code and VASP differed by 0.01 eV per atom on average in the coupling's effect on the formation energy.", "The hull is built from a list of measured and predicted phases of these elements, in the same method. Most of those were relaxed by a learned potential and then loosely by DFT, which in a few left the potential's cell as it was.", "In our tests the cohesive energies of 22 transition metals missed by 0.4 eV per atom on average, and a compound carries its elements' errors in proportion.", "The states at the Fermi level are averaged over about 0.1 eV.", "The formation energy is relative to fcc Pt, tetragonal In and rhombohedral Sb.", "Our list of phases has no other structure of this formula, so none was compared."], "structure": {"origin_choice": 2, "cell": {"a": 4.602, "c": 6.433}, "sites": [["Pt", "2c", 0.25, 0.25, 0.2518], ["In", "2a", 0.75, 0.25, 0], ["Sb", "2b", 0.75, 0.25, 0.5]], "relaxed_in": "r²SCAN", "before_relaxation": {"source": "a calculated one from the Alexandria database", "space_group": "P4/nmm", "origin_choice": 2, "cell": {"a": 4.622, "c": 6.537}, "sites": [["Pt", "2c", 0.25, 0.25, 0.2536], ["In", "2a", 0.75, 0.25, 0], ["Sb", "2b", 0.75, 0.25, 0.5]]}}, "values": {"formation_energy_eV_per_atom": -0.431, "energy_above_hull_meV_per_atom": 138, "cohesive_energy_eV_per_atom": 3.97, "band_gap_eV": 0.0, "states_at_fermi_level_per_eV_per_atom": 0.45, "unenhanced_sommerfeld_coefficient_mJ_per_K2_per_mol_of_atoms": 1.06, "density_g_per_cm3": 10.52, "volume_Å3_per_atom": 22.7, "magnetic_order": "none", "formation_energy_with_spin_orbit_eV_per_atom": -0.414, "band_gap_with_spin_orbit_eV": 0.0, "states_at_fermi_level_with_spin_orbit_per_eV_per_atom": 0.42, "dimensions_of_bonding": 3, "is_polar": false, "nearest_neighbours_Å": {"Pt–Sb": 2.8, "Pt–In": 2.81}, "neighbours": {"Pt": "4 Sb at 2.80 Å and 4 In at 2.81 Å", "In": "4 Pt at 2.81 Å, 2 Sb at 3.22 Å and 4 In at 3.25 Å", "Sb": "4 Pt at 2.80 Å, 2 In at 3.22 Å and 4 Sb at 3.25 Å"}, "lowest_mixture_of_other_formulas": [{"formula": "PtIn2", "space_group": "Fm-3m", "share_of_atoms": 0.5, "formation_energy_eV_per_atom": -0.608, "structure_is_from": "the Materials Project"}, {"formula": "PtSb2", "space_group": "Pa-3", "share_of_atoms": 0.5, "formation_energy_eV_per_atom": -0.53, "structure_is_from": "the Materials Project"}], "energy_above_that_mixture_meV_per_atom": 138}, "notes_on_the_results": {"notes": ["No lower state came from starting with parallel or opposed spins."]}, "run_times": {"relaxation_and_ground_state": ["The learned potential PET-MAD, first guess at the structure, which DFT may not use (6 atoms): 12 s on 4 vCPUs (AMD EPYC).", "Our DFT code, r²SCAN single point, 11 runs: from 8 s (6 atoms, 256 k-points, light settings) to 26 s (12 atoms, 128 k-points, spin-polarised, light settings) on 4 vCPUs (Intel Xeon), summing to 2.9 min.", "Our DFT code, r²SCAN relaxation (6 atoms, 256 k-points, 5 steps): 16 s on 4 vCPUs (Intel Xeon).", "Our DFT code, r²SCAN single point with band energies (6 atoms, 360 k-points, bands at 157 k-points): 16 s on 4 vCPUs (Intel Xeon).", "Our DFT code, r²SCAN single point with density of states (6 atoms, 245 k-points, 1,960-point k-mesh for the density of states): 15 s on 4 vCPUs (Intel Xeon).", "Our DFT code, r²SCAN+SOC single point with density of states (6 atoms, 245 k-points, 1,960-point k-mesh for the density of states): 31 s on 16 vCPUs (Intel Xeon).", "Together these used 24 vCPU-minutes."]}}